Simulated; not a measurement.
{"formula": "C20H10Cl2N2O2", "space_group": "P-1", "property": "orbital make-up of the electronic states", "method": {"name": "r²SCAN+rVV10, with Löwdin's projections of the states", "program": "our DFT code", "known_error": "In our tests on 61 crystals, our DFT code and VASP agreed within 0.05 eV on a centre and 1 point on a share nine times in ten, but another choice of orbitals often changes a share by 10 to 60% of itself, and typically moves a centre by 0.1 eV, or by 0.3 for an early metal's d and 0.7 for a metal's p."}, "notes": ["Our DFT code projects the states on free atoms' orbitals, made orthogonal by Löwdin's method, and our own script averages over energy, so counts and shares are approximate.", "A shell's centre is the mean energy of the middle 80% of its filled states, over all its element's atoms, and its marks are the means around their 10% and 90% points. Its count includes its share of the bonds, so a formally empty shell has one too.", "Energies are from the valence-band top, and states are counted down to −12 eV. A shell may have gaps between its marks, so its centre is a mean and needn't be a level. Weight in a distant band can pull a mark far out, and the centre too.", "The shares of the highest filled and the lowest empty state are means over any states that are degenerate with them. Those within 0.3 eV can differ, since a flatter band nearby can outweigh that state.", "The rest of the states lies in shells that aren't named, such as most elements' outer s, or in no orbital, as between the atoms."], "caution": "Some of these results are doubtful; see the notes after them.", "structure": {"cell": {"a": 3.732, "b": 5.75, "c": 16.685, "alpha": 84.47, "beta": 83.89, "gamma": 90.22}, "sites": [["C", "2i", 0.0182, 0.4104, 0.2245], ["C", "2i", 0.0617, 0.3178, 0.3039], ["C", "2i", 0.0581, 0.5663, 0.6303], ["C", "2i", 0.0717, 0.3959, 0.076], ["C", "2i", 0.1071, 0.3868, 0.9307], ["C", "2i", 0.1529, 0.2896, 0.1553], ["C", "2i", 0.1554, 0.3726, 0.7871], ["C", "2i", 0.1739, 0.2861, 0.0068], ["C", "2i", 0.2212, 0.3488, 0.6442], ["C", "2i", 0.2704, 0.25, 0.7204], ["H", "2i", 0.0257, 0.6383, 0.5692], ["H", "2i", 0.1922, 0.1508, 0.3126], ["H", "2i", 0.3094, 0.1203, 0.0134], ["H", "2i", 0.3505, 0.1259, 0.8674], ["H", "2i", 0.4003, 0.0835, 0.7305], ["O", "2i", 0.3312, 0.1075, 0.1621], ["N", "2i", 0.2135, 0.2793, 0.8627], ["Cl", "2i", 0.3731, 0.2, 0.5618]], "relaxed_in": "r²SCAN+rVV10", "starting_structure": "a measured one from the Crystallography Open Database"}, "values": {"filled_shells": {"C 2p": {"electrons_per_atom": 2.6, "centre_eV": -5.54, "lower_mark_eV": -9.9, "upper_mark_eV": -1.5}, "H 1s": {"electrons_per_atom": 0.6, "centre_eV": -6.79, "lower_mark_eV": -10.6, "upper_mark_eV": -4.1}, "O 2p": {"electrons_per_atom": 4.7, "centre_eV": -3.71, "lower_mark_eV": -7.4, "upper_mark_eV": -1.3}, "N 2p": {"electrons_per_atom": 3.4, "centre_eV": -6.52, "lower_mark_eV": -10.7, "upper_mark_eV": -1.1}, "Cl 3p": {"electrons_per_atom": 5.0, "centre_eV": -3.82, "lower_mark_eV": -7.1, "upper_mark_eV": -2.0}}, "shares_within_0.3_eV_of_the_valence_band_top_percent": {"C 2p": 63, "N 2p": 28, "O 2p": 8, "the rest": 1}, "shares_within_0.3_eV_of_the_conduction_band_bottom_percent": {"C 2p": 75, "O 2p": 17, "N 2p": 2, "Cl 3p": 2, "the rest": 4}, "shares_of_the_highest_filled_state_percent": {"C 2p": 58, "N 2p": 31, "O 2p": 10, "the rest": 1}, "shares_of_the_lowest_empty_state_percent": {"C 2p": 75, "O 2p": 17, "Cl 3p": 2, "N 2p": 1, "the rest": 5}}, "ground_state": {"method": "r²SCAN+rVV10", "program": "our DFT code", "energy_above_hull_meV_per_atom": 244, "magnetic_order": "none"}, "notes_on_the_results": {"notes": ["What a shell has below the lowest energy that is counted, as in the 2s bands of N, O and F, is left out, so its count can be short. That limit may run through a band here, so the marks and centres of H 1s and N 2p may depend on it.", "The remaining notes are on the crystal's structure and ground state.", "In our tests on crystals of molecules, so narrow a gap in r²SCAN+rVV10 was typically 25 to 40% narrower than HSE06's, which may itself be too narrow."]}, "run_times": {"this_property": ["Our DFT code, r²SCAN+rVV10 single point with density of states (36 atoms, 105 k-points, 600-point k-mesh for the density of states): 75 s on 16 vCPUs (AMD EPYC)."]}}